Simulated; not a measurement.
{"formula": "Ba3Sn2Bi2", "space_group": "C2/m", "property": "Mössbauer parameters", "of": {"nucleus": "119Sn"}, "method": {"name": "r²SCAN+rVV10", "program": "our DFT code", "known_error": "In our tests its isomer shifts missed 27 measured ones by 0.12 mm/s on average, and its splittings were typically a quarter off, and too large for tin(II)."}, "notes": ["The parameters are for atoms at rest. Velocities are for the γ ray of 23.87 keV. The splitting has the sign of eQVzz, for the excited level's tabulated quadrupole moment Q of −132 mb (Stone, IAEA, INDC(NDS)-0833, 2021).", "The isomer shift is against CaSnO₃ or SnO₂, from the density at the nucleus by a straight line that is fitted to the measured shifts of 27 sites. How well it ranks similar crystals hasn't been tested.", "Spin–orbit coupling is left out, which can move the gradients at and beside Sn and Bi. In our tests it moved some heavy elements' by next to nothing, and Bi's in Bi₂Se₃ by over half."], "values": {"sites": {"Sn": {"isomer_shift_mm_per_s": 2.38, "quadrupole_splitting_mm_per_s": 1.88, "Vzz_1e21_V_per_m2": -21.6, "asymmetry": 0.56, "Vzz_axis": "at 82° to its shortest bond (to Sn)"}}}, "structure": {"cell": {"a": 12.811, "b": 4.969, "c": 9.155, "beta": 109.5}, "sites": [["Ba", "2a", 0, 0, 0], ["Ba", "4i", 0.1772, 0, 0.6435], ["Sn", "4i", 0.3166, 0, 0.0556], ["Bi", "4i", 0.463, 0, 0.6471]], "relaxed_in": "r²SCAN+rVV10", "starting_structure": "a calculated one from the Alexandria database"}, "ground_state": {"method": "r²SCAN+rVV10", "program": "our DFT code", "energy_above_hull_meV_per_atom": 117, "magnetic_order": "none"}, "repeats": [{"of": "a Mössbauer calculation", "report": ["Mössbauer parameters of ¹¹⁹Sn, by VASP in r²SCAN+rVV10, for the crystal at rest and without moments. Every atom is held where it was in our DFT code's calculation of the quadrupole splitting.", "Sn: quadrupole splitting +1.84 mm/s, from Vzz = −21.1 at 82° to its shortest bond (to Sn) and η = 0.56.", "Vzz is in 10²¹ V/m², and the splitting is for Q = −132 mb.", "Spin–orbit coupling is left out, which can move the gradients at and beside Sn and Bi.", "By ABINIT in r²SCAN, with every atom held where it was in our DFT code's calculation, the isomer shift of ¹¹⁹Sn is +2.39 mm/s at Sn. ABINIT freezes the core electrons, so it has a straight-line calibration of its own, which misses 27 measured sites by 0.12 mm/s on average.", "ABINIT's shift is for our DFT code's structure, and comes from a line of its own, fitted to nearly the same measured crystals. It leaves out the dispersion correction. The number of sites follows from the structure, which the repeat holds, so it isn't checked."]}], "notes_on_the_results": {"notes": ["By Löwdin's projections, Sn's valence shell holds 1.47 s and 2.74 p electrons, of which the p orbital along the axis of Vzz holds 1.14 electrons, and the two across it 0.80 each on average. These counts move charge from anions to cations, so they compare only between sites with like neighbours, and to about 0.03 electron. In our tests such counts followed large changes of a gradient, but not always those of about 10%. In a few test crystals an s electron was worth about +3.6 mm/s of shift, and a p electron −0.4."]}, "run_times": {"this_property": ["Our DFT code, r²SCAN+rVV10 single point with electric field gradients, 2 runs (7 atoms): 26 s (784 k-points) and 33 s (1,600 k-points) on 16 vCPUs (Intel Xeon).", "Our DFT code, r²SCAN+rVV10 single point (7 atoms, 400 k-points): 19 s on 16 vCPUs (Intel Xeon).", "Together these used 21 vCPU-minutes."]}}